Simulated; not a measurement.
{"formula": "Ba3Mn2NbO9", "space_group": "C2/m", "property": "effective masses", "method": {"name": "r²SCAN+U without spin–orbit coupling or phonons, as the bare bands' conductivity masses, averaged over each edge's carriers at 300 K", "program": "The DFT code and BoltzTraP2 26.3.1", "known_error": "We have no test on magnets, whose masses depend strongly on the functional and the U."}, "notes": ["A carrier's mass is the harmonic mean over directions.", "The distance to the next band is the least at one k-point, among the states within 0.1 eV of the edge.", "The moments are held in their order, which a real crystal may have lost at 300 K. Another order, even of nearly the same energy, can halve or double a heavy mass.", "These masses can depend strongly on the U, and with the same U two codes differed by a quarter in one of our tests. Real carriers in such a crystal may hop as small polarons, which are left out.", "The remaining notes are on the crystal's structure and ground state.", "In our tests on oxides, the gap in r²SCAN with a U missed measured ones by 0.5 eV on average, and was about as often too wide as too narrow.", "r²SCAN+U can choose the wrong magnetic order, or give one to a crystal that really has none."], "caution": "Some of these results are doubtful; see the notes after them.", "structure": {"cell": {"a": 9.976, "b": 5.574, "c": 6.956, "beta": 92.64}, "sites": [["Ba", "2a", 0, 0, 0], ["Ba", "4i", 0.3325, 0, 0.6735], ["Mn", "4i", 0.3348, 0, 0.1582], ["Nb", "2c", 0, 0, 0.5], ["O", "2b", 0, 0.5, 0], ["O", "4e", 0.25, 0.25, 0], ["O", "4i", 0.1588, 0, 0.3417], ["O", "8j", 0.0852, 0.2549, 0.6701]], "relaxed_in": "r²SCAN+U (U = 1.7 eV on Mn)", "starting_structure": "a calculated one from the Alexandria database"}, "values": {"electron_mass_mₑ": 1.1, "electron_masses_by_direction_mₑ": {"along b": 0.59, "at 21° from [101]": 0.98, "along [10−1]": 11}, "electron_density_of_states_mass_mₑ": 2.8, "effective_density_of_conduction_states_at_300_K_per_cm3": 1.2e+20, "distance_to_the_next_conduction_band_of_its_spin_eV": 0.1, "hole_mass_mₑ": 0.49, "hole_masses_by_direction_mₑ": {"at 3° from [10−1]": 0.18, "along b": 3.6, "at 17° from [101]": 4.6}, "hole_density_of_states_mass_mₑ": 1.6, "effective_density_of_valence_states_at_300_K_per_cm3": 5.3e+19, "distance_to_the_next_valence_band_of_its_spin_eV": 0.48}, "ground_state": {"method": "r²SCAN+U", "program": "dft", "energy_above_hull_meV_per_atom": 34, "magnetic_order": "antiferromagnetic"}, "notes_on_the_results": {"notes": ["The gap of these bands, 0.94 eV, is well under HSE06's, 1.75, but HSE06 can overstate the gaps of such compounds, so either may be the nearer.", "The magnetic cell is twice as large as the crystal's primitive cell. That folds the bands, so the next band can be the same one, brought from another wavevector.", "The remaining notes are on the crystal's structure and ground state.", "The crystal's relaxation began in space group P-3m1 with 15 atoms in the primitive cell, and didn't keep that symmetry.", "Against the structure on which the magnetic orders were first compared, the lowest one's relaxation strains the crystal by up to 3.3% and shifts atoms by up to 0.09 Å."]}, "run_times": {"this_property": ["r²SCAN+U single point with band energies, 6 runs (30 atoms, 144 k-points, spin-polarised): from 45 s (bands at 48 k-points) to 2.8 min (bands at 265 k-points) on 16 vCPUs (AMD EPYC), summing to 12 min.", "BoltzTraP2, band interpolation and Boltzmann transport (30 atoms, 6 bands, 809 irreducible k-points): 22 s on 4 vCPUs (Intel Xeon).", "Together these used 3.1 vCPU-hours."]}}